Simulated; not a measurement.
{"formula": "TiNbAuAl", "space_group": "Pmmm", "property": "electric field gradients and quadrupole couplings", "method": {"name": "r²SCAN", "program": "dft", "known_error": "These runs use the DFT code's usual PAW data, as the ground state did."}, "notes": ["The gradients are for atoms at rest. Vzz is the tensor's principal value of largest size. A coupling is the size of eQVzz/h, for the isotope's tabulated quadrupole moment Q (Stone, IAEA, INDC(NDS)-0833, 2021).", "Spin–orbit coupling is left out, which can move the gradients at and beside Au. In our tests it moved some heavy elements' by next to nothing, and Bi's in Bi₂Se₃ by over half.", "The gradients are those of the magnetic state, whose order, uneven filling of the orbitals or slight distortion can give a site a gradient or an asymmetry that the structure's symmetry forbids. Where it makes a site's atoms differ, the largest is given. An NQR line leaves out the hyperfine field of that order, which would split it."], "caution": "Some of these results are doubtful; see the notes after them.", "structure": {"cell": {"a": 3.796, "b": 4.113, "c": 4.24}, "sites": [["Ti", "1a", 0, 0, 0], ["Nb", "1f", 0.5, 0.5, 0], ["Au", "1d", 0.5, 0, 0.5], ["Al", "1g", 0, 0.5, 0.5]], "relaxed_in": "r²SCAN", "starting_structure": "a calculated one from the Alexandria database"}, "values": {"sites": {"Ti": {"Vzz_1e21_V_per_m2": 3.2, "asymmetry": 0.02, "isotope": "49Ti", "quadrupole_coupling_size_MHz": 19.1, "highest_NQR_line_MHz": 4.09}, "Nb": {"Vzz_1e21_V_per_m2": 3.73, "asymmetry": 0.75, "isotope": "93Nb", "quadrupole_coupling_size_MHz": 28.9, "highest_NQR_line_MHz": 4.58}, "Au": {"Vzz_1e21_V_per_m2": -22.0, "asymmetry": 0.86, "Vzz_axis": "along c", "isotope": "197Au", "quadrupole_coupling_size_MHz": 291, "highest_NQR_line_MHz": 163}, "Al": {"Vzz_1e21_V_per_m2": -2.64, "asymmetry": 0.33, "isotope": "27Al", "quadrupole_coupling_size_MHz": 9.38, "highest_NQR_line_MHz": 2.76}}}, "ground_state": {"method": "r²SCAN", "program": "dft", "energy_above_hull_meV_per_atom": 48, "magnetic_order": "antiferromagnetic"}, "notes_on_the_results": {"notes": ["By Löwdin's projections in the DFT code, Au's d orbitals hold 9.48 electrons, and dxy + dx²−y² − (dxz + dyz)/2 − dz² is +0.03, with z along the axis of Vzz. These counts move charge from anions to cations, so they compare only between sites with like neighbours, and to about 0.03 electron. A positive imbalance makes Vzz more positive, but uneven p orbitals, which aren't counted, often outweigh it.", "The gradient at Au is less sure than the known error says. Those of linear gold(I) were 11 to 38% too small, and those of square-planar gold(III) up to 1.9 mm/s off, most of all where the measured one is near zero.", "At Ti, Nb and Al, a coarser mesh of k-points may change the gradient by up to a quarter, or by 0.04 × 10²¹ V/m² where it is small.", "Where the asymmetry is near 1, Vzz's sign and axis say little.", "The remaining notes are on the crystal's structure and ground state.", "DFT often gives a metal weak moments that the real one lacks, so this one's may not be real."]}, "run_times": {"this_property": ["r²SCAN single point with electric field gradients (8 atoms, 3,060 k-points, spin-polarised): 9.1 min on 16 vCPUs (Intel Xeon).", "r²SCAN single point with electric field gradients on a coarser k-mesh as a check (8 atoms, 1,320 k-points, spin-polarised): 80 s on 4 vCPUs (Intel Xeon).", "r²SCAN single point (8 atoms, 1,584 k-points, spin-polarised): 35 s on 16 vCPUs (AMD EPYC).", "Together these used 2.7 vCPU-hours."]}}